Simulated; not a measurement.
{"formula": "KTlMgF4", "space_group": "I4mm", "property": "band gap", "method": {"name": "HSE06, without phonons or spin–orbit coupling, but for the values that name the coupling", "program": "dft", "known_error": "In our tests on ten halides of Tl or Pb, HSE06 without spin–orbit coupling missed the measured gap by 0.3 eV on average, either way."}, "notes": ["The change that spin–orbit coupling makes to the gap is from HSE06 made self-consistent with it.", "In our tests on five halides of Tl or Pb, HSE06's gap with the coupling was 0.4 to 1.0 eV narrower than the measured one.", "Coordinates of k are in the reciprocal axes of the conventional cell."], "values": {"band_gap_eV": 5.13, "gap_type": "direct", "valence_top_at": "zone-boundary point k = (0.5, 0, 0.5)", "conduction_bottom_at": "zone-boundary point k = (0.5, 0, 0.5)", "least_direct_gap_eV": 5.13, "band_gap_with_spin_orbit_eV": 4.88, "least_direct_gap_with_spin_orbit_eV": 4.88}, "structure": {"cell": {"a": 3.995, "c": 13.627}, "sites": [["K", "2a", 0, 0, 0], ["Tl", "2a", 0, 0, 0.299], ["Mg", "2a", 0, 0, 0.6462], ["F", "2a", 0, 0, 0.5011], ["F", "2a", 0, 0, 0.7934], ["F", "4b", 0, 0.5, 0.1448]], "relaxed_in": "r²SCAN", "starting_structure": "a calculated one from the Alexandria database"}, "ground_state": {"method": "r²SCAN", "program": "dft", "energy_above_hull_meV_per_atom": 33, "band_gap_eV": 4.45, "band_gap_with_spin_orbit_eV": 4.18, "magnetic_order": "none"}, "run_times": {"this_property": ["HSE06 single point with band energies, 2 runs (7 atoms, 75 k-points): 12 s (bands at 2 k-points) and 18 s (bands at 3 k-points) on 16 vCPUs (Intel Xeon).", "HSE06+SOC single point with band energies (7 atoms, 75 k-points, bands at 3 k-points): 92 s on 16 vCPUs (Intel Xeon).", "Together these used 33 vCPU-minutes."]}}